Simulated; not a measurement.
{"formula": "K2CaCl6", "space_group": "C2/m", "property": "effective masses", "method": {"name": "r²SCAN+rVV10 without spin–orbit coupling or phonons, as the bare bands' conductivity masses, averaged over each edge's carriers at 300 K", "program": "The DFT code and BoltzTraP2 26.3.1"}, "notes": ["A carrier's mass is the harmonic mean over directions.", "The distance to the next band is the least at one k-point, among the states within 0.1 eV of the edge.", "A density-of-states mass gives the effective density of states at 300 K, and can lie under the conductivity mass where a band isn't parabolic.", "Values are capped at 50 mₑ. A heavier mass is only rough, and the interpolation's noise can make it far too light.", "Coordinates of k are in the reciprocal axes of the conventional cell.", "The remaining notes are on the crystal's structure and ground state.", "The gap of a halide in r²SCAN+rVV10 is typically 25 to 35% too narrow, by our tests."], "caution": "Some of these results are doubtful; see the notes after them.", "structure": {"cell": {"a": 14.447, "b": 4.283, "c": 9.209, "beta": 115.95}, "sites": [["K", "4i", 0.2075, 0, 0.6845], ["Ca", "2a", 0, 0, 0], ["Cl", "4i", 0.1437, 0, 0.3088], ["Cl", "4i", 0.3863, 0, 0.0415], ["Cl", "4i", 0.4677, 0, 0.3734]], "relaxed_in": "r²SCAN+rVV10", "starting_structure": "a calculated one from the Alexandria database"}, "values": {"electron_mass_mₑ": "over 50", "electron_masses_by_direction_mₑ": {"at 12° from c": 32, "along b": "over 50", "at 12° from the normal to the bc plane": "over 50"}, "electron_density_of_states_mass_mₑ": 25, "effective_density_of_conduction_states_at_300_K_per_cm3": 3.1e+21, "conduction_bottom_at": "near k = (0.29, 0, −0.29)", "distance_to_the_next_conduction_band_eV": 2.64, "hole_mass_mₑ": 6.9, "hole_masses_by_direction_mₑ": {"along b": 5.0, "at 11° from the normal to the ab plane": 6.6, "at 11° from a": 12}, "hole_density_of_states_mass_mₑ": 9.9, "effective_density_of_valence_states_at_300_K_per_cm3": 7.8e+20, "valence_top_at": "Γ", "distance_to_the_next_valence_band_eV": 0.0}, "ground_state": {"method": "r²SCAN+rVV10", "program": "dft", "energy_above_hull_meV_per_atom": 61, "magnetic_order": "none"}, "notes_on_the_results": {"notes": ["Electrons, whose edge lies at a point near k = (0.29, 0, −0.29): 31.9 mₑ at 12° from c, 120 along b and 330 at 12° from the normal to the bc plane, with a harmonic mean of 70. Their density-of-states mass, with all bands and valleys, is 24.8 mₑ. At the edge's own wavevector, the next band lies 2.81 eV higher. Among the states within 0.1 eV of the edge, that vertical distance falls to about 2.64 eV."], "on_the_method": {"known_error": "We have no test on bands as narrow as its electrons' and holes', whose masses depend strongly on the functional, and whose real carriers often hop as small polarons."}}, "run_times": {"this_property": ["r²SCAN+rVV10 single point with band energies, 5 runs (9 atoms, 48 k-points): from 7 s (bands at 58 k-points) to 17 s (bands at 320 k-points) on 16 vCPUs (Intel Xeon), summing to 47 s.", "r²SCAN+rVV10 single point with band energies, 2 runs (9 atoms, 48 k-points): 8 s (bands at 1 k-point) and 12 s (bands at 14 k-points) on 4 vCPUs (Intel Xeon).", "BoltzTraP2, band interpolation and Boltzmann transport (9 atoms, 7 bands, 592 irreducible k-points): 25 s on 4 vCPUs (AMD EPYC).", "Together these used 16 vCPU-minutes."]}}